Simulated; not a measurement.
{"formula": "Y4IrSe2S", "space_group": "Imma", "property": "optical response and colour of a metal", "method": {"name": "r²SCAN", "program": "dft", "known_error": "In our tests on 21 metals, its reflectance near 633 nm missed the measured one by 4 percentage points in the median, but by 19 to 28 in copper, TiN and AuAl₂, and in an earlier test by 38 in VN."}, "notes": ["The spectrum is that of independent particles, without local fields or spin–orbit coupling. The free electrons' damping isn't calculated, but taken as 0.1 eV. The transitions between bands are smeared by 0.1 eV, and their lifetimes, which would smooth peaks and dips, are left out.", "A reflectance is a flat surface's at normal incidence, and the colour is that of its mirror reflection in daylight. They and ε are means over polarisations. The film is free-standing and has that mean ε, and the sunlight is AM1.5G. The sphere is far smaller than the wavelength, and a value for a range is a mean over photon energy. The dip is the lowest clear local minimum from 390 to 750 nm, and its place is only rough.", "The lowest plasmon is taken as the first energy at which ε₁ rises through zero with an ε₂ under 2, or under 5 if that zero is sharp. The strongest peak of energy loss can lie far higher. Over 8 eV ε₁ often grazes zero, so the plasmon can be many eV wide, and another zero could have counted. Its energy hasn't been tested against measurement."], "values": {"unscreened_plasma_energy_of_free_electrons_eV": 2.9, "least_unscreened_plasma_energy_over_polarisations_eV": 2.73, "polarisation_of_plasmon_and_onset": "none, as they are those of the mean ε", "lowest_plasmon_eV": 15.98, "interband_onset_eV": null, "reflectance_percent": {"450 nm": 35, "550 nm": 27, "633 nm": 19, "650 nm": 17}, "permittivity_at_633_nm": {"ε1": 5.2, "ε2": 2.4}, "dip_in_reflectance": {"wavelength_nm": 670, "reflectance_percent": 17}, "interband_ε2": {"0.5 eV": 43, "0.75 eV": 22, "1 eV": 7.4, "1.25 eV": 4.9, "1.5 eV": 4.1, "2 eV": 2.5, "3 eV": 7.4, "5 eV": 8.9}, "colour_CIELAB": {"L*": 58, "a*": -7, "b*": -12, "C*": 14}, "sunlight_absorbed_by_an_opaque_piece_percent": 60, "daylight_through_a_10_nm_film_percent": 61, "width_of_hyperbolic_range_eV": 0.0, "absorption_of_a_small_sphere_in_water_um2_per_um3": {"400 to 700 nm": 12, "700 to 1350 nm": 17}, "mean_interband_ε2_from_800_to_2500_nm": 14}, "structure": {"cell": {"a": 8.002, "b": 8.201, "c": 11.595}, "sites": [["Y", "8h", 0, 0.0239, 0.2531], ["Y", "8i", 0.2421, 0.25, 0.4908], ["Ir", "4c", 0.25, 0.25, 0.25], ["Se", "4a", 0, 0, 0], ["Se", "4d", 0.25, 0.25, 0.75], ["S", "4b", 0, 0, 0.5]], "relaxed_in": "r²SCAN", "starting_structure": "a calculated one from the Alexandria database"}, "ground_state": {"method": "r²SCAN", "program": "dft", "energy_above_hull_meV_per_atom": 26, "magnetic_order": "none"}, "notes_on_the_results": {"notes": ["The free electrons' plasma energy is 2.90 eV (3.0 along a, 3.0 along b and 2.7 along c). The mean ε₁ first rises through zero at 1.51 eV, but with an ε₂ of 4.3 that is too damped to count as a plasmon. With such a loss a zero counts only if its width is under a fifth of its energy, and this one's width is 0.75 eV. The lowest zero that is sharp, or has little loss, is the plasmon at 15.98 eV.", "Up to 8 eV, the mean ε₂ of the transitions between bands has local peaks of 9.3 at 2.7 eV, 8.2 at 3.7 eV and 10 at 5.9 eV. It is already over 1 at 0.3 eV, the lowest energy that is looked at, so no onset is given. A clear window, in which it stays under 1 just above the plasmon, is looked for only where the plasmon lies under 5 eV.", "At 633 nm, depending on the polarisation, it reflects 17% along a, 16% along b and 23% along c, a contrast of 7 points.", "Between 0.5 and 5 eV, a small sphere of it in water absorbs with its most prominent peak at 1.39 eV, where its cross-section for each volume is 28 μm² per μm³ and ε is −3.2 + 2.6i for the polarisation that absorbs most. The sphere's plasmon needs ε₁ near −3.5 and a small ε₂.", "From 6.36 eV to 7.12 eV, ε₁ is negative for one polarisation and positive for another, and that is the widest of several such stretches. But to count as hyperbolic it has to be larger in size than ε₂ in both, and no such range is 0.05 eV wide. Within that stretch it comes nearest at 6.88 eV, where ε is −1.7 + 6.2i along a, −1.2 + 6.6i along b and 0.62 + 5.9i along c."]}, "run_times": {"this_property": ["r²SCAN single point with independent-particle optics (16 atoms, 192 k-points, 96-point k-mesh for the optics, 257 bands, k·p interpolation between the k-points): 55 s on 16 vCPUs (Intel Xeon)."]}}